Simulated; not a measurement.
{"material": "amorphous SiO₂/largely crystalline HfO₂ with an oxide layer of 75% P and 25% In", "family": "dipole layers between amorphous silica and largely crystalline hafnia", "design": {"dopant": "P", "codopant": "In", "share": 25}, "added_cations_1e14_per_cm2": {"In": 1.81, "P": 5.44}, "method": "Learned potentials made this structure. NEP89 quenched the two films, and PET-MAD relaxed them, and then, with every mass set to 25 u, melted the middle of the stack at 5000 K, held it at 3200 K for 4.5 ps, cooled it to 1400 K in 9 ps and then to 100 K, and relaxed it. r²SCAN at 500 eV (PAW, Γ point, dipole correction) then relaxed it for up to 12 steps, towards 0.12 eV/Å. Atoms tagged 0 stayed where the potentials put them, and those tagged 2 moved as one body. The undoped stacks' and crystalline oxides' values were calculated beforehand in the DFT code, with the same PAW files. A threshold shift is the vacuum step of a blank, which is the same stack with a layer of HfO₂, less this stack's. In trials with P alone, no chain of bonds joined the silica to the hafnia in 3 of 16 cells. The shift of such a cell is that of two separate faces with the oxide between them, and not of a bonded gate stack.", "check_against_measurements": "This method missed its check: for six elements, differences between mean shifts were 0.32 V off, where 0.25 was allowed and predicting no change gives 0.44. That supports a large change's direction, and not its size. The other quantities are unchecked. No measured shift was compared for In. No measured shift was compared for P.", "limits": "There is no silicon channel, gate metal or fixed charge, and the layer was put at the interface by hand. The potentials have no explicit long-range electrostatics. PET-MAD's energies favour large dipoles more than r²SCAN's do, so it probably exaggerates differences between layers. The slab's free faces can set its gap. The melt's height is fixed by an assumed volume for each oxide, which the added thickness mostly repeats.", "note": "This is one small glass. Its step scatters from glass to glass by 0.6 to 1.2 V, depending on the layer, so only the mean of many is a prediction. A state's shares are as the DFT code divides it among the atoms, and another division would give other shares.", "zero_of_the_shifts": "The blank only adds HfO₂ to HfO₂, which should shift nothing, yet its vacuum step lies 0.26 ± 0.05 V from that of the stack with no layer, for an unknown cause. So the zero of these shifts is unsure by about that much, and those from the blank were mostly more negative than the measured ones.", "threshold_shift_of_all_cells_V": {"mean": -0.354, "standard_error": 0.098, "cells": 124, "mean_from_the_stack_with_no_layer": -0.081}, "r2SCAN": {"vacuum_step_hafnia_less_silica_eV": 0.087, "slab_gap_eV": 3.053, "highest_filled_state_shares": {"Si": 0.0, "O": 0.93, "Hf": 0.06, "P": 0.0, "In": 0.01}, "lowest_empty_state_shares": {"Si": 0.01, "O": 0.53, "Hf": 0.07, "P": 0.04, "In": 0.35}, "threshold_shift_V": -2.0, "largest_force_left_eV_per_angstrom": 0.115, "dopants": {"In": {"effective_coordination_number": 4.4, "oxygen_bond_angstrom": 2.087, "share_of_its_oxygens_on_Si": 0.0, "share_of_its_oxygens_on_Hf": 0.5}, "P": {"effective_coordination_number": 3.91, "oxygen_bond_angstrom": 1.534, "share_of_its_oxygens_on_Si": 0.35, "share_of_its_oxygens_on_Hf": 0.35}}, "Si_O_Si_bridges": 43, "oxygens_on_one_Si": 10, "O_O_bonds": 0}, "structure_from_the_learned_potentials": {"cell_angstrom": [10.5, 10.5, 30.0], "elements": "Si Si O O O O Si Si O Si Si Si O O Si O O O O O Si Si Si O Si Si O O Si Si O Si O O O O O Si Si O O O O O O O O O O O Si O Si O O O Si O O O Si O O O O O O O O Si Si O O O O O O O O Hf Hf O Hf Hf O O Hf O O Hf Hf O O O Hf O O O O O O O Hf O O Hf Hf Hf Hf O O Hf Hf O O O Hf Hf O O O O O O Hf O O Hf Hf O O O O Hf O O Hf O O O Hf O Hf O O O P P P O P O O O In O P O O O O O O O P O O In O O", "tags": "01010001011101111101010101100000111011110001101110110101101000011001101012222211222222211221121212121111111222211221222111212212121221111122111111111111111111111111111111", "positions_angstrom": [[0.085, 1.847, 6.315], [1.005, 8.04, 9.276], [5.733, 1.923, 8.978], [0.449, 0.218, 12.097], [9.48, 2.924, 5.684], [9.494, 8.159, 6.255], [8.336, 3.964, 6.311], [10.465, 9.246, 11.604], [6.788, 7.422, 6.026], [0.982, 1.533, 12.89], [6.726, 1.836, 10.242], [5.136, 0.274, 12.114], [6.843, 3.628, 5.736], [3.423, 6.892, 11.8], [4.594, 7.923, 11.33], [1.19, 2.628, 11.706], [6.005, 7.542, 12.02], [10.229, 8.501, 13.012], [8.656, 5.58, 6.207], [8.202, 6.967, 13.458], [0.212, 9.227, 6.606], [0.359, 3.94, 11.288], [4.4, 2.756, 8.583], [7.873, 3.034, 13.626], [8.275, 7.118, 6.687], [8.848, 7.415, 9.776], [1.225, 8.714, 10.733], [4.267, 8.167, 5.244], [3.259, 9.254, 5.994], [3.869, 7.798, 8.362], [1.657, 8.867, 5.883], [5.261, 3.991, 5.997], [5.173, 3.162, 13.986], [8.068, 6.456, 10.838], [0.11, 6.468, 14.572], [4.216, 2.88, 5.372], [4.289, 9.451, 11.753], [4.453, 3.062, 11.376], [7.232, 6.523, 12.241], [3.706, 3.25, 9.93], [1.594, 2.156, 5.766], [10.28, 0.24, 6.119], [2.362, 7.375, 8.79], [4.747, 7.881, 9.716], [7.152, 0.694, 15.604], [8.092, 7.309, 8.307], [8.279, 1.855, 9.733], [2.197, 1.69, 13.929], [6.098, 3.08, 11.155], [3.715, 9.208, 7.565], [6.521, 3.982, 13.863], [9.154, 8.854, 10.62], [5.203, 6.975, 5.923], [6.596, 5.127, 12.729], [8.313, 3.641, 7.892], [4.145, 1.554, 11.908], [9.504, 7.618, 14.117], [0.012, 2.103, 7.917], [10.353, 6.898, 9.419], [4.516, 6.73, 7.363], [3.172, 1.799, 6.043], [5.078, 5.465, 5.298], [3.427, 1.845, 7.654], [1.394, 5.196, 11.327], [10.075, 3.712, 9.905], [3.462, 0.288, 5.487], [4.916, 3.97, 7.61], [3.795, 4.298, 12.165], [6.436, 0.5, 11.137], [9.313, 2.744, 8.785], [2.733, 5.502, 12.207], [0.502, 9.185, 8.225], [6.839, 4.686, 15.298], [4.339, 4.307, 22.943], [1.862, 2.552, 24.701], [4.672, 6.057, 24.755], [9.921, 2.55, 24.756], [1.863, 6.054, 24.702], [0.296, 8.85, 17.158], [6.81, 5.816, 19.487], [3.229, 9.554, 23.228], [7.111, 9.556, 24.7], [5.816, 7.803, 24.33], [0.565, 4.299, 24.331], [4.339, 0.805, 22.944], [1.811, 7.805, 22.742], [0.564, 7.801, 24.329], [6.062, 1.144, 19.558], [8.415, 4.574, 19.556], [0.567, 0.8, 24.331], [8.48, 9.553, 23.228], [0.813, 2.452, 20.495], [3.782, 2.558, 21.125], [9.591, 0.802, 22.943], [3.535, 2.59, 15.209], [7.062, 7.8, 22.742], [8.347, 8.907, 17.828], [1.862, 9.552, 24.701], [0.714, 9.395, 20.183], [7.113, 6.056, 24.702], [3.134, 6.302, 21.174], [2.182, 7.602, 18.844], [4.268, 4.537, 20.635], [3.079, 0.778, 19.084], [5.758, 5.927, 21.343], [1.439, 7.529, 20.701], [10.17, 4.126, 20.462], [3.228, 6.056, 23.228], [5.814, 0.803, 24.33], [4.671, 9.553, 24.755], [7.109, 2.552, 24.7], [1.742, 9.669, 18.366], [7.254, 9.756, 19.478], [9.922, 6.051, 24.753], [1.811, 4.304, 22.745], [5.448, 9.277, 15.694], [8.478, 2.55, 23.229], [8.479, 6.051, 23.228], [4.669, 2.557, 24.756], [3.358, 9.279, 21.081], [2.958, 4.297, 19.056], [7.002, 7.718, 19.884], [9.589, 4.299, 22.944], [8.777, 2.512, 20.987], [3.229, 2.556, 23.228], [7.061, 0.803, 22.744], [5.782, 9.633, 20.935], [5.814, 4.305, 24.332], [7.429, 2.595, 19.283], [7.059, 4.305, 22.745], [3.255, 9.496, 17.002], [1.812, 0.806, 22.743], [9.59, 7.802, 22.941], [5.014, 7.763, 20.834], [4.614, 1.067, 15.713], [8.543, 0.905, 18.958], [4.388, 0.638, 20.595], [5.898, 3.875, 19.732], [4.34, 7.805, 22.941], [9.921, 9.551, 24.755], [10.033, 0.707, 20.313], [0.27, 3.907, 18.469], [1.932, 2.488, 18.67], [4.756, 6.339, 19.253], [1.775, 5.782, 16.204], [5.396, 9.137, 18.235], [4.613, 8.788, 16.975], [1.692, 6.541, 14.819], [9.372, 3.323, 13.825], [9.807, 4.191, 12.585], [9.409, 8.232, 17.019], [2.276, 5.463, 13.808], [8.619, 9.832, 20.993], [9.43, 6.718, 17.341], [10.357, 4.975, 16.824], [5.654, 0.118, 13.639], [5.83, 0.241, 15.198], [4.726, 4.116, 16.562], [6.589, 5.615, 17.486], [7.021, 3.17, 17.31], [9.053, 8.376, 15.473], [0.616, 0.86, 18.471], [2.266, 7.867, 14.678], [2.305, 2.729, 16.71], [6.243, 4.355, 16.713], [4.43, 7.316, 16.658], [10.093, 1.974, 13.717], [3.302, 6.017, 17.824], [9.666, 3.984, 15.139], [0.154, 6.047, 20.758]]}, "structure_after_r2SCAN": {"cell_angstrom": [10.5, 10.5, 30.0], "elements": "Si Si O O O O Si Si O Si Si Si O O Si O O O O O Si Si Si O Si Si O O Si Si O Si O O O O O Si Si O O O O O O O O O O O Si O Si O O O Si O O O Si O O O O O O O O Si Si O O O O O O O O Hf Hf O Hf Hf O O Hf O O Hf Hf O O O Hf O O O O O O O Hf O O Hf Hf Hf Hf O O Hf Hf O O O Hf Hf O O O O O O Hf O O Hf Hf O O O O Hf O O Hf O O O Hf O Hf O O O P P P O P O O O In O P O O O O O O O P O O In O O", "tags": "01010001011101111101010101100000111011110001101110110101101000011001101012222211222222211221121212121111111222211221222111212212121221111122111111111111111111111111111111", "positions_angstrom": [[0.085, 1.847, 6.315], [1.0, 8.03, 9.271], [5.733, 1.923, 8.978], [0.416, 0.255, 11.98], [9.48, 2.924, 5.684], [9.494, 8.159, 6.255], [8.336, 3.964, 6.311], [10.433, 9.275, 11.546], [6.788, 7.422, 6.026], [0.999, 1.53, 12.801], [6.726, 1.809, 10.234], [5.103, 0.252, 12.049], [6.843, 3.628, 5.736], [3.408, 6.882, 11.734], [4.579, 7.913, 11.3], [1.206, 2.648, 11.637], [5.984, 7.533, 11.98], [10.124, 8.567, 12.948], [8.656, 5.58, 6.207], [8.146, 6.916, 13.378], [0.212, 9.227, 6.606], [0.37, 3.956, 11.229], [4.4, 2.756, 8.583], [7.885, 2.973, 13.454], [8.275, 7.118, 6.687], [8.852, 7.419, 9.753], [1.206, 8.69, 10.732], [4.267, 8.167, 5.244], [3.259, 9.254, 5.994], [3.869, 7.798, 8.362], [1.657, 8.867, 5.883], [5.261, 3.991, 5.997], [5.173, 3.039, 13.754], [8.056, 6.456, 10.78], [0.01, 6.48, 14.436], [4.216, 2.88, 5.372], [4.248, 9.43, 11.713], [4.45, 3.046, 11.392], [7.194, 6.493, 12.16], [3.732, 3.278, 9.924], [1.594, 2.156, 5.766], [10.28, 0.24, 6.119], [2.362, 7.375, 8.79], [4.764, 7.885, 9.69], [7.173, 0.515, 15.524], [8.092, 7.309, 8.307], [8.282, 1.848, 9.726], [2.23, 1.628, 13.814], [6.097, 3.036, 11.153], [3.715, 9.208, 7.565], [6.505, 3.891, 13.658], [9.146, 8.876, 10.537], [5.203, 6.975, 5.923], [6.574, 5.074, 12.562], [8.313, 3.641, 7.892], [4.104, 1.507, 11.792], [9.412, 7.636, 14.016], [0.012, 2.103, 7.917], [10.351, 6.888, 9.394], [4.516, 6.73, 7.363], [3.172, 1.799, 6.043], [5.078, 5.465, 5.298], [3.427, 1.845, 7.654], [1.393, 5.215, 11.217], [10.067, 3.735, 9.862], [3.462, 0.288, 5.487], [4.916, 3.97, 7.61], [3.757, 4.296, 12.14], [6.419, 0.452, 11.084], [9.313, 2.744, 8.785], [2.706, 5.503, 12.137], [0.502, 9.185, 8.225], [6.778, 4.622, 15.086], [4.167, 4.252, 22.712], [1.69, 2.497, 24.47], [4.499, 6.002, 24.524], [9.749, 2.495, 24.524], [1.69, 5.999, 24.47], [0.15, 8.852, 17.005], [6.683, 5.771, 19.276], [3.056, 9.499, 22.997], [6.939, 9.5, 24.468], [5.644, 7.748, 24.098], [0.393, 4.244, 24.099], [4.167, 0.75, 22.713], [1.639, 7.75, 22.511], [0.392, 7.746, 24.098], [5.922, 1.096, 19.356], [8.292, 4.534, 19.346], [0.395, 0.745, 24.099], [8.307, 9.498, 22.996], [0.673, 2.398, 20.346], [3.611, 2.505, 20.869], [9.419, 0.746, 22.712], [3.541, 2.53, 15.134], [6.889, 7.745, 22.511], [8.198, 8.892, 17.672], [1.69, 9.497, 24.47], [0.57, 9.359, 19.993], [6.941, 6.001, 24.471], [2.987, 6.256, 20.941], [2.032, 7.58, 18.635], [4.142, 4.485, 20.42], [2.961, 0.712, 18.884], [5.63, 5.867, 21.124], [1.288, 7.488, 20.485], [10.022, 4.069, 20.312], [3.056, 6.001, 22.997], [5.642, 0.748, 24.099], [4.498, 9.498, 24.523], [6.937, 2.497, 24.468], [1.629, 9.65, 18.193], [7.112, 9.714, 19.298], [9.75, 5.996, 24.521], [1.639, 4.248, 22.514], [5.338, 9.215, 15.533], [8.306, 2.495, 22.998], [8.306, 5.996, 22.996], [4.496, 2.502, 24.525], [3.207, 9.215, 20.836], [2.825, 4.269, 18.851], [6.859, 7.668, 19.685], [9.417, 4.244, 22.713], [8.614, 2.46, 20.779], [3.056, 2.5, 22.996], [6.889, 0.748, 22.512], [5.643, 9.583, 20.752], [5.641, 4.25, 24.1], [7.296, 2.541, 19.075], [6.886, 4.25, 22.514], [3.115, 9.462, 16.78], [1.639, 0.75, 22.512], [9.417, 7.747, 22.709], [4.888, 7.712, 20.634], [4.675, 1.06, 15.683], [8.407, 0.862, 18.759], [4.26, 0.575, 20.399], [5.763, 3.826, 19.498], [4.168, 7.75, 22.71], [9.749, 9.496, 24.523], [9.896, 0.657, 20.121], [0.145, 3.811, 18.316], [1.83, 2.435, 18.553], [4.639, 6.28, 19.037], [1.64, 5.78, 16.072], [5.214, 9.07, 18.066], [4.458, 8.731, 16.786], [1.58, 6.551, 14.699], [9.364, 3.315, 13.727], [9.819, 4.203, 12.513], [9.271, 8.236, 16.871], [2.181, 5.474, 13.704], [8.476, 9.772, 20.783], [9.298, 6.722, 17.184], [10.235, 4.973, 16.75], [5.626, 0.126, 13.564], [5.819, 0.171, 15.122], [4.659, 4.051, 16.308], [6.48, 5.567, 17.261], [6.93, 3.116, 17.092], [8.904, 8.399, 15.338], [0.496, 0.832, 18.303], [2.142, 7.88, 14.546], [2.278, 2.635, 16.582], [6.17, 4.303, 16.491], [4.285, 7.263, 16.45], [10.13, 1.993, 13.644], [3.148, 6.013, 17.661], [9.58, 3.988, 15.04], [0.025, 5.991, 20.535]]}, "run_times": ["melt and quench of 2 cells with the learned potential PET-MAD, 64 runs (170 atoms): 2,141 to 4,055 s each on 4 vCPUs (AMD EPYC, Intel Xeon).", "r²SCAN relaxation, 128 runs (170 atoms): 120 to 1,456 s each on 16 vCPUs (AMD EPYC, Intel Xeon).", "HSE06 single point, 4 runs (170 atoms): 403 to 1,291 s each on 16 vCPUs (AMD EPYC, Intel Xeon)."]}